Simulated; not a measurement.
{"formula": "Mn2FeIr9", "space_group": "P4/mmm", "property": "magnetic moments under pressure", "method": {"name": "r²SCAN, from cells of slightly less and more volume with the shape and atoms relaxed, at 0 K", "program": "dft", "known_error": "In our tests of r²SCAN on three strongly magnetic metals, the net moment's fall with pressure was within 12% of the measured one in two of them, but three times too small in YFe₂, and in 29 crystals whose d ln m/d ln V was 1 or more, another meta-GGA found no magnetic order in half, and typically differed by a factor of two in the rest."}, "notes": ["The values leave out spin–orbit coupling.", "The remaining notes are on the crystal's structure and ground state.", "r²SCAN puts the magnetic metals Cr, Fe and Co too low in energy beside many of their compounds, so one that has been made can seem unstable, most of all where that element is among its competing phases.", "r²SCAN can give a metal moments that are too large, or that the real one lacks, and can choose the wrong order."], "structure": {"cell": {"a": 3.814, "c": 11.454}, "sites": [["Mn", "2g", 0, 0, 0.3322], ["Fe", "1a", 0, 0, 0], ["Ir", "1c", 0.5, 0.5, 0], ["Ir", "2e", 0, 0.5, 0.5], ["Ir", "2h", 0.5, 0.5, 0.3332], ["Ir", "4i", 0, 0.5, 0.1654]], "relaxed_in": "r²SCAN", "starting_structure": "a calculated one from the Alexandria database"}, "values": {"log_moment_slope_with_log_volume": 1.15, "hydrostatic_bulk_modulus_GPa": 291}, "ground_state": {"method": "r²SCAN", "program": "dft", "energy_above_hull_meV_per_atom": 23, "magnetic_order": "antiferromagnetic"}, "notes_on_the_results": {"notes": ["With 2% less and more volume (steps of 0.02 in ln V), and the shape and atoms relaxed, in the same magnetic order, the pressure changes by +6.11 and −5.53 GPa, which is a bulk modulus of 291 GPa. Each 1% of volume changes a by 0.34% and c by 0.33%.", "The integral of the spin density's size, which is 1.05 μB per atom, changes by −2.34% when squeezed and by +2.25% when stretched, so d ln m/d ln V is 1.15."]}, "run_times": {"this_property": ["r²SCAN relaxation in a fixed cell, 5 runs (24 atoms, 324 k-points, spin-polarised): from 63 s (1 step) to 97 s (3 steps) on 16 vCPUs (Intel Xeon), summing to 7.0 min."]}}